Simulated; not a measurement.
{"formula": "YNiZnSi2", "space_group": "I-4m2", "property": "plasma frequency and Fermi velocity", "method": {"name": "r²SCAN", "program": "The DFT code and BoltzTraP2 26.3.1", "known_error": "In our tests on 28 metals, its plasma frequencies missed the measured ones by 13% in the median and were mostly too high, most of all in the magnets Fe and FeSn, at 1.7 and 2.6 times the measured."}, "notes": ["BoltzTraP2 interpolated the bands from 264 irreducible k-points. The sums over the Fermi surface are at 300 K, without spin–orbit coupling. The plasma frequency is Drude's, unscreened. All electrons are taken to have one mean free path λ, which isn't calculated. Correlations that make electrons heavier are left out."], "values": {"plasma_frequency_eV": 4.26, "rms_fermi_velocity_1e5_m_per_s": 7.08, "resistivity_times_mean_free_path_1e-16_ohm_m2": 19.6, "lowest_plasma_frequency_eV": 3.79, "highest_plasma_frequency_eV": 4.47, "resistivity_times_mean_free_path_along_best_axis_1e-16_ohm_m2": 18.8, "resistivity_times_mean_free_path_along_worst_axis_1e-16_ohm_m2": 21.4}, "structure": {"cell": {"a": 3.945, "c": 10.059}, "sites": [["Y", "2a", 0, 0, 0], ["Ni", "2c", 0, 0.5, 0.25], ["Zn", "2d", 0, 0.5, 0.75], ["Si", "4e", 0, 0, 0.3827]], "relaxed_in": "r²SCAN", "starting_structure": "a calculated one from the Alexandria database"}, "ground_state": {"method": "r²SCAN", "program": "dft", "energy_above_hull_meV_per_atom": 26, "magnetic_order": "none"}, "notes_on_the_results": {"notes": ["The plasma frequency is 4.47 eV in the ab plane and 3.79 along c, with a root mean square of 4.26. On their own k-mesh, these sums have 0.22 states per eV and atom at the Fermi level.", "The resistivity times λ is 18.8 × 10⁻¹⁶ Ω m² in the ab plane and 21.4 along c, with a harmonic mean of 19.6."]}, "run_times": {"this_property": ["r²SCAN single point with band energies, 3 runs (5 atoms, 576 k-points): from 10 s (bands at 89 k-points) to 34 s (bands at 320 k-points) on 4 vCPUs, summing to 61 s.", "BoltzTraP2, band interpolation and Boltzmann transport, 2 runs (5 atoms, 2 bands): 7 s (264 irreducible k-points) and 8 s (89 irreducible k-points) on 4 vCPUs (AMD EPYC).", "Together these used 5.1 vCPU-minutes."]}}